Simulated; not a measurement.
{"formula": "CuAlCl4", "space_group": "P-42c", "property": "point defect", "of": {"defect": "Ni on Cu's site"}, "method": {"name": "r²SCAN supercell at one k-point, searched from several starting structures in PBEsol, corrected for its size, and set against HSE06's band edges", "program": "VASP 6.6.1, with our DFT code for the band edges and the permittivity, and pydefect 0.10.1 for the correction", "known_error": "Twenty-nine levels of Ti to Cu, nearly all in tetrahedral semiconductors, were 0.2 eV from measured ones on average, but both in gaps of over 3.5 eV were 0.8 too high; formation energies were 0.5 eV off for Schottky and Frenkel pairs, nearly all in halides, and a like calculation of neutral oxygen vacancies was 0.8 eV off."}, "notes": ["Charges from +3 to −1 were calculated, in a supercell of 48 atoms whose images lie 10.9 Å apart. There, at one mean-value k-point, away from Γ, VASP relaxed 26 defect structures with PBEsol, and then, with r²SCAN, the best at each charge that the defect held. A relaxation stops, often at its first step in the second functional, once it is predicted to gain under 4 meV more in the first or 8 meV in the second, and that gain is counted. One that runs out of steps may have up to 50 meV left. The size correction (after Kumagai and Oba) uses a static permittivity of 4.1 to 5.4 by axis.", "Where Ni has a partly filled d or f shell, its levels are less sure, since r²SCAN misplaces such a shell.", "Cl₂ is taken as no richer than at 1000 K and 1 bar, and all else is at 0 K.", "The remaining notes are on the crystal's structure and ground state.", "r²SCAN puts Cu's and Ag's filled d levels too high, so such a compound's gap is typically 1 to 2 eV too narrow, and can close."], "caution": "Some of these results are doubtful; see the notes after them.", "structure": {"cell": {"a": 5.432, "c": 10.016}, "sites": [["Cu", "2e", 0, 0, 0], ["Al", "2b", 0.5, 0, 0.25], ["Cl", "8n", 0.2329, 0.2711, 0.6278]], "relaxed_in": "r²SCAN", "starting_structure": "a calculated one from the Materials Project"}, "values": {"host_band_gap_eV": 4.49, "stable_charges": [1, 0, -1], "transition_levels": [{"charges": "+1/0", "above_valence_band_eV": 1.28, "below_conduction_band_eV": 3.21}, {"charges": "0/-1", "above_valence_band_eV": 3.38, "below_conduction_band_eV": 1.11}], "formation_energy_with_fermi_level_at_valence_band_top_eV": {"+1": 0.16, "0": 1.44, "-1": 4.82}, "formation_energy_with_fermi_level_in_mid_gap_eV": 1.44, "growth_for_these_energies": {"favours_the_defect": "most", "chemical_potentials_from_elements_at_0_K_eV": {"Ni": -0.68, "Cu": 0.0}, "in_equilibrium_with": ["elemental Cu", "solid AlCl₃ from the Materials Project", "solid NiCl₂ from the Materials Project"]}, "unpaired_electrons": {"+1": 2, "0": 1, "-1": 0}, "capture_of_a_carrier": {"charge_before": 1, "captures": "electron", "zero_phonon_line_eV": 3.21, "relaxation_energy_eV": 0.31, "mean_phonon_energy_meV": 46, "huang_rhys_factor": 6.6, "classical_barrier_to_nonradiative_capture_eV": 6.93, "emission_peak_if_radiative_eV": 2.91, "emission_width_at_300_K_eV": 0.33}}, "ground_state": {"method": "r²SCAN", "program": "our DFT code", "energy_above_hull_meV_per_atom": 0, "magnetic_order": "none"}, "notes_on_the_results": {"notes": ["Aligned by the mean electrostatic potential, HSE06's valence-band top lies 1.21 eV below r²SCAN's, and its conduction-band bottom 0.23 eV above r²SCAN's, whose gap is 3.05 eV with the supercell's settings. Unless it is said below, a deep level stays put while those edges move, so its depth changes by that edge's shift.", "At a charge of +1, with two unpaired electrons and 77% of the atoms' spin on one Ni, it has 4 Cl at 2.30 Å, where Cu had 4 Cl at 2.33 Å. At a charge of 0, with one unpaired electron and 96% of the atoms' spin on one Ni, it has 4 Cl at 2.30 to 2.36 Å, where Cu had 4 Cl at 2.33 Å. At a charge of −1, it has 2 Cl at 2.10 to 2.17 Å and 1 Al at 2.32 Å, where Cu had 4 Cl at 2.33 Å (of which 2 Cl are now 2.78 to 3.15 Å away), and lies 1.0 Å off the site.", "At a charge of +1 the defect can capture an electron from the conduction-band bottom, which frees 3.21 eV. The atoms then move, by 1.4 amu^½ Å in mass-weighted distance, and give 0.31 eV to phonons, so the emission peaks at 2.91 eV. Of that relaxation, 0.19 eV is the correction for the cell's size, mostly for the ions' polarisation beyond it. The motion and its forces are only those within the cell. By the forces that set off that motion, the phonons' mean energy is 46 meV, and so the Huang–Rhys factor is 6.6. That makes the band 0.28 eV wide at half its height in the cold, and 0.33 eV at 300 K. The two states' parabolas cross 6.9 eV up, which is the classical barrier to capture without light. Any error in HSE06's gap passes into these energies. Stiff modes rule the phonons' mean energy, so the Huang–Rhys factor is a lower bound. This isn't the light of a transition within Ni's own d or f shells, which wasn't calculated. The electron is taken from its band's edge, though by this method it first traps itself in this crystal, by 0.64 eV, which would lower the zero-phonon line by as much. In our tests in GaN, this method's emission peaks were 0.15 to 0.9 eV too low.", "These numbers aren't settled, and are only for information. With the Fermi level at the valence-band top, the formation energy came out at 4.40 eV at a charge of +3.", "Only the nearest neighbours are listed, so longer bonds may be left out. HSE06 often makes so wide a gap too narrow, by a few tenths of an eV or, in the widest, by over 2 eV, so levels may lie further from one edge or both than is given, and one just inside the true gap may be missed. The edges' error also passes into the formation energies of charged states, and of those with a shallow or localised carrier."]}, "run_times": {"this_property": ["Our DFT code, r²SCAN single point (12 atoms, 36 k-points): 6 s on 4 vCPUs (Intel Xeon 6975P-C).", "Our DFT code, HSE06 single point with band energies (12 atoms, 18 k-points, bands at 1 k-point): 29 s on 16 vCPUs (AMD EPYC).", "Our DFT code, r²SCAN single point with band energies (12 atoms, 64 k-points, bands at 4 k-points): 13 s on 4 vCPUs (AMD EPYC).", "Our DFT code, r²SCAN DFPT Γ-point phonons, permittivity and Born charges with their ground state (12 atoms, 36 k-points, further k-points of its own for the field's response): 62 s on 4 vCPUs (Intel Xeon 6975P-C).", "pydefect, finite-size charge corrections, 27 runs: 2 to 4 s each on 4 vCPUs, summing to 69 s.", "Its runs, timed or not, include those on the perfect crystal, and any on an element, but not those behind its hull of competing phases."]}}